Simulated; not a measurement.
{"formula": "K2CaGeCl6", "space_group": "R3", "property": "effective masses", "method": {"name": "r²SCAN+rVV10 without spin–orbit coupling or phonons, as the bare bands' conductivity masses, averaged over each edge's carriers at 300 K", "program": "The DFT code and BoltzTraP2 26.3.1", "known_error": "In our tests against HSE06 with spin–orbit coupling, r²SCAN's mean masses were 8% off for the electrons of 12 semiconductors and 13% off for the holes of nine, which were mostly too light."}, "notes": ["A carrier's mass is the harmonic mean over directions.", "The distance to the next band is the least at one k-point, among the states within 0.1 eV of the edge.", "Coordinates of k are in the reciprocal axes of the conventional cell.", "The remaining notes are on the crystal's structure and ground state.", "The gap of a halide in r²SCAN+rVV10 is typically 25 to 35% too narrow, by our tests."], "values": {"electron_mass_mₑ": 1.2, "electron_masses_by_direction_mₑ": {"in the ab plane": 1.3, "along c": 1.1}, "electron_density_of_states_mass_mₑ": 3.4, "effective_density_of_conduction_states_at_300_K_per_cm3": 1.6e+20, "conduction_bottom_at": "zone-boundary point k = (0.5, 0, 0.5)", "distance_to_the_next_conduction_band_eV": 0.09, "hole_mass_mₑ": 1.9, "hole_masses_by_direction_mₑ": {"in the ab plane": 2.0, "along c": 1.9}, "hole_density_of_states_mass_mₑ": 1.8, "effective_density_of_valence_states_at_300_K_per_cm3": 5.9e+19, "valence_top_at": "zone-boundary point k = (0, 0, 1.5)", "distance_to_the_next_valence_band_eV": 1.27}, "structure": {"cell": {"a": 7.398, "c": 17.772}, "sites": [["K", "3a", 0, 0, 0], ["K", "3a", 0, 0, 0.4977], ["Ca", "3a", 0, 0, 0.7307], ["Ge", "3a", 0, 0, 0.2302], ["Cl", "9b", 0.0829, 0.338, 0.308], ["Cl", "9b", 0.0871, 0.7418, 0.8096]], "relaxed_in": "r²SCAN+rVV10", "starting_structure": "a calculated one from the Alexandria database"}, "ground_state": {"method": "r²SCAN+rVV10", "program": "dft", "energy_above_hull_meV_per_atom": 56, "magnetic_order": "none"}, "run_times": {"this_property": ["r²SCAN+rVV10 single point with band energies (10 atoms, 50 k-points, bands at 40 k-points): 26 s on 4 vCPUs (Intel Xeon).", "r²SCAN+rVV10 single point with band energies, 4 runs (10 atoms, 50 k-points): from 14 s to 83 s (both of those: bands at 320 k-points) on 16 vCPUs, summing to 2.8 min.", "BoltzTraP2, band interpolation and Boltzmann transport (10 atoms, 4 bands, 556 irreducible k-points): 6 s on 4 vCPUs (AMD EPYC).", "Together these used 47 vCPU-minutes."]}}